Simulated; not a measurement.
{"formula": "ScZrNi2Al4", "space_group": "Amm2", "property": "relaxed structure and formation energy", "method": {"name": "r²SCAN", "program": "dft", "known_error": "On alloys and other crystals with few anions or none in our tests, it missed measured formation enthalpies by 0.05 eV per atom and volumes by 1.5% on average. Its competing phases and elements may have used one too. Put on one zero, their energies agreed within 0.13 meV per atom in nine of ten, but about one magnetic run in fifty ended in another state."}, "notes": ["A learned potential took the relaxation's first steps, and DFT finished it. No distortion of lower symmetry was looked for, except any that an order of spins or orbitals brings, so the crystal may be unstable against one.", "The hull is built from a list of measured and predicted phases of these elements, in the same method. Most of those were relaxed by a learned potential and then loosely by DFT, which in a few left the potential's cell as it was.", "In our tests the cohesive energies of 22 transition metals missed by 0.4 eV per atom on average, and a compound carries its elements' errors in proportion.", "The states at the Fermi level are averaged over about 0.1 eV.", "A label such as Ni1 counts that element's sites, in the structure's order.", "Our list of phases has no other structure of this formula, so none was compared."], "values": {"formation_energy_eV_per_atom": -0.689, "energy_above_hull_meV_per_atom": 0, "cohesive_energy_eV_per_atom": 4.86, "band_gap_eV": 0.0, "states_at_fermi_level_per_eV_per_atom": 0.24, "unenhanced_sommerfeld_coefficient_mJ_per_K2_per_mol_of_atoms": 0.58, "density_g_per_cm3": 4.79, "volume_Å3_per_atom": 15.67, "magnetic_order": "none", "dimensions_of_bonding": 3, "is_polar": true, "nearest_neighbours_Å": {"Ni–Al": 2.4, "Sc–Ni": 2.62, "Zr–Ni": 2.62}, "neighbours": {"Sc": "3 Ni (1 at 2.62 and 2 at 2.94 Å), 10 Al (4 at 2.91, 2 at 3.03 and 4 at 3.15 Å) and 2 Zr at 3.51 Å", "Zr": "3 Ni (1 at 2.62 and 2 at 2.94 Å), 10 Al (4 at 2.90, 2 at 3.03 and 4 at 3.14 Å) and 2 Sc at 3.51 Å", "Ni1": "6 Al (2 at 2.41 and 4 at 2.47 Å) and 3 Sc (1 at 2.62 and 2 at 2.94 Å)", "Ni2": "6 Al (2 at 2.40 and 4 at 2.47 Å) and 3 Zr (1 at 2.62 and 2 at 2.94 Å)", "Al1": "3 Ni (1 at 2.40 and 2 at 2.47 Å), 4 Al (1 at 2.62, 1 at 2.84 and 2 at 2.91 Å), 2 Zr at 2.90 Å and 3 Sc (1 at 3.03 and 2 at 3.15 Å)", "Al2": "3 Ni (1 at 2.41 and 2 at 2.47 Å), 4 Al (1 at 2.60, 1 at 2.84 and 2 at 2.91 Å), 2 Sc at 2.91 Å and 3 Zr (1 at 3.03 and 2 at 3.14 Å)"}, "shortest_distances_of_other_pairs_Å": {"Ni–Ni": 3.92}, "lowest_mixture_of_other_formulas": [{"formula": "ScNiAl2", "space_group": "Cmcm", "share_of_atoms": 0.5, "formation_energy_eV_per_atom": -0.686, "structure_is_from": "the Materials Project"}, {"formula": "Zr6Ni7Al16", "space_group": "Fm-3m", "share_of_atoms": 0.33, "formation_energy_eV_per_atom": -0.683, "structure_is_from": "the Materials Project"}, {"formula": "ZrNiAl", "space_group": "P-62m", "share_of_atoms": 0.136, "formation_energy_eV_per_atom": -0.677, "structure_is_from": "the Materials Project"}, {"formula": "ZrAl2", "space_group": "P6_3/mmc", "share_of_atoms": 0.034, "formation_energy_eV_per_atom": -0.607, "structure_is_from": "the Materials Project"}], "energy_above_that_mixture_meV_per_atom": -8}, "structure": {"cell": {"a": 6.525, "b": 4.03, "c": 9.535}, "sites": [["Sc", "2a", 0, 0, 0], ["Zr", "2b", 0.5, 0, 0.1354], ["Ni", "2a", 0, 0, 0.2751], ["Ni", "2b", 0.5, 0, 0.8602], ["Al", "4c", 0.2007, 0, 0.7132], ["Al", "4c", 0.3005, 0, 0.4229]], "relaxed_in": "r²SCAN", "before_relaxation": {"source": "a calculated one from the Open Quantum Materials Database", "space_group": "Amm2", "cell": {"a": 6.571, "b": 4.043, "c": 9.578}, "sites": [["Sc", "2a", 0, 0, 0], ["Zr", "2b", 0.5, 0, 0.1362], ["Ni", "2a", 0, 0, 0.2772], ["Ni", "2b", 0.5, 0, 0.8586], ["Al", "4c", 0.2007, 0, 0.7109], ["Al", "4c", 0.3005, 0, 0.4254]]}}, "notes_on_the_results": {"notes": ["The formation energy is relative to hcp Sc (ferromagnetic in r²SCAN, unlike the real metal; the moments lower it by about 40 meV per atom), ω-Zr (lower in r²SCAN than its usual form), ferromagnetic fcc Ni and fcc Al.", "No lower state came from starting with parallel or opposed spins."]}, "run_times": {"relaxation_and_ground_state": ["The learned potential PET-OMat, first guess at the structure, which DFT may not use (8 atoms): 9 s on 4 vCPUs (AMD EPYC).", "r²SCAN single point, 8 runs (8 atoms): from 13 s (320 k-points, light settings) to 31 s (800 k-points) on 4 vCPUs (AMD EPYC), summing to 2.6 min.", "r²SCAN single point, 4 runs (16 atoms, spin-polarised, light settings): from 20 s (150 k-points) to 26 s (160 k-points) on 16 vCPUs (AMD EPYC), summing to 94 s.", "r²SCAN relaxation, 2 runs (8 atoms): 9 s (288 k-points, 5 steps) and 19 s (800 k-points, 4 steps) on 16 vCPUs (AMD EPYC).", "r²SCAN single point with band energies (8 atoms, 320 k-points, bands at 301 k-points): 15 s on 16 vCPUs (AMD EPYC).", "Together these used 48 vCPU-minutes."]}}